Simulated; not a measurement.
{"formula": "Sc3P2Se", "space_group": "P6_3/mmc", "property": "electric field gradients and quadrupole couplings", "method": {"name": "r²SCAN", "program": "dft", "known_error": "In our tests on 74 crystals, 83 quadrupole couplings of various elements lay typically 10% from the measured ones, and within 25% four times in five, though small ones can be far off."}, "notes": ["The gradients are for atoms at rest. Vzz is the tensor's principal value of largest size. A coupling is the size of eQVzz/h, for the isotope's tabulated quadrupole moment Q (Stone, IAEA, INDC(NDS)-0833, 2021). A site's number counts its element's sites in the structure's order."], "caution": "Some of these results are doubtful; see the notes after them.", "values": {"sites": {"Sc1": {"Vzz_1e21_V_per_m2": -0.09, "asymmetry": 0.0, "Vzz_axis": "along c", "isotope": "45Sc", "quadrupole_coupling_size_MHz": 0.47, "highest_NQR_line_MHz": 0.101}, "Sc2": {"Vzz_1e21_V_per_m2": 0.05, "asymmetry": 0.0, "Vzz_axis": "along c", "isotope": "45Sc", "quadrupole_coupling_size_MHz": 0.284, "highest_NQR_line_MHz": 0.061}, "P": {"Vzz_1e21_V_per_m2": 0.58, "asymmetry": 0.0}, "Se": {"Vzz_1e21_V_per_m2": 1.51, "asymmetry": 0.0}}}, "structure": {"cell": {"a": 3.781, "c": 18.774}, "sites": [["Sc", "2a", 0, 0, 0], ["Sc", "4f", "1/3", "2/3", 0.1553], ["P", "4f", "1/3", "2/3", 0.5814], ["Se", "2b", 0, 0, 0.25]], "relaxed_in": "r²SCAN", "starting_structure": "a guess, made by putting other elements into another crystal's structure, and relaxing or resizing it with learned potentials"}, "ground_state": {"method": "r²SCAN", "program": "dft", "energy_above_hull_meV_per_atom": 0, "magnetic_order": "none"}, "notes_on_the_results": {"notes": ["At Sc1, a coarser mesh of k-points changes the gradient by 20%.", "At Sc2, a coarser mesh of k-points changes the gradient by 17%.", "At P and Se, a coarser mesh of k-points may change the gradient by up to a quarter, or by 0.04 × 10²¹ V/m² where it is small.", "The remaining notes are on the crystal's structure and ground state.", "Learned potentials relaxed some other structures of this formula and put them higher, and DFT didn't calculate them, so one may still be lower."]}, "run_times": {"this_property": ["r²SCAN single point with electric field gradients (12 atoms, 1,156 k-points): 10 s on 16 vCPUs (AMD EPYC).", "r²SCAN single point with electric field gradients (12 atoms, 507 k-points): 8 s on 4 vCPUs (AMD EPYC).", "Together these used 3.2 vCPU-minutes."]}}